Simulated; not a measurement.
{"formula": "CrGeSe3", "space_group": "R-3", "property": "band gap and magnetic moments under pressure", "method": {"name": "r²SCAN+rVV10, from cells of slightly less and more volume with the shape and atoms relaxed, at 0 K", "program": "dft", "known_error": "In our tests of r²SCAN on nine mostly stiff crystals without moments, the gap's dE/d ln V was on average 1.0 eV from the measured one and its dE/dP 7 meV per GPa, though a soft crystal's error per GPa can be many times that, and those tests say nothing of a magnet's slopes."}, "notes": ["Its molecules, chains or layers are only weakly bound to one another, so the modulus, and any slope per GPa, is rough.", "The remaining notes are on the crystal's structure and ground state.", "Without a U, the gap in r²SCAN+rVV10 of a compound with moments on an open d shell can be several times too narrow.", "r²SCAN+rVV10 can choose the wrong magnetic order, or give one to a crystal that really has none."], "caution": "Some of these results are doubtful; see the notes after them.", "structure": {"cell": {"a": 6.327, "c": 19.471}, "sites": [["Cr", "6c", 0, 0, 0.1661], ["Ge", "6c", 0, 0, 0.4401], ["Se", "18f", 0.0022, 0.3693, 0.4169]], "relaxed_in": "r²SCAN+rVV10", "starting_structure": "a guess, made by putting other elements into another crystal's structure, and relaxing or resizing it with learned potentials"}, "values": {"gap_slope_with_pressure_meV_per_GPa": -45.1, "gap_slope_with_log_volume_eV": 1.35, "least_direct_gap_slope_with_log_volume_eV": 0.84, "log_moment_slope_with_log_volume": 0.19, "hydrostatic_bulk_modulus_GPa": 29.9}, "ground_state": {"method": "r²SCAN+rVV10", "program": "dft", "energy_above_hull_meV_per_atom": 0, "band_gap_eV": 1.14, "magnetic_order": "ferromagnetic"}, "notes_on_the_results": {"notes": ["With 2% less and more volume (steps of 0.02 in ln V), and the shape and atoms relaxed, in the same magnetic order, the pressure changes by +0.66 and −0.53 GPa, which is a bulk modulus of 29.9 GPa. Each 1% of volume changes a by 0.12% and c by 0.77%.", "The r²SCAN+rVV10 gap changes by −28 meV when squeezed and by +26 meV when stretched, so dE/d ln V is 1.35 eV and dE/dP is −45.1 meV per GPa.", "The least direct gap changes by −18 meV when squeezed and by +16 meV when stretched, so its dE/d ln V is 0.84 eV and its dE/dP is −28.0 meV per GPa.", "The integral of the spin density's size, which is 0.74 μB per atom, changes by −0.40% when squeezed and by +0.37% when stretched, so d ln m/d ln V is 0.19. The net moment doesn't change.", "A slope of under 1 eV in the volume is within the method's error, so even its sign is unsure."]}, "run_times": {"this_property": ["r²SCAN+rVV10 relaxation in a fixed cell, 5 runs (10 atoms, 196 k-points, spin-polarised): from 14 s (1 step) to 27 s (3 steps) on 16 vCPUs (AMD EPYC), summing to 1.7 min.", "r²SCAN+rVV10 single point with band energies, 3 runs (10 atoms, 196 k-points, bands at 44 k-points, spin-polarised): 12 to 18 s each on 16 vCPUs (AMD EPYC), summing to 43 s.", "Together these used 38 vCPU-minutes."]}}